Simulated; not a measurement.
{"formula": "ZrNbTe4", "space_group": "P2/m", "property": "electric field gradients and quadrupole couplings", "method": {"name": "r²SCAN+rVV10", "program": "dft", "known_error": "In our tests on 74 crystals, none a known magnet or with a U, 83 quadrupole couplings lay typically 10% from the measured ones, but small ones can be far off, and in four salts with nearly degenerate d orbitals Fe's Mössbauer splittings were mostly 1.6 to 3 times too large."}, "notes": ["The gradients are for atoms at rest. Vzz is the tensor's principal value of largest size. A coupling is the size of eQVzz/h, for the isotope's tabulated quadrupole moment Q (Stone, IAEA, INDC(NDS)-0833, 2021). A site's number counts its element's sites in the structure's order.", "Spin–orbit coupling is left out, which can move the gradients at and beside Te. In our tests it moved some heavy elements' by next to nothing, and Bi's in Bi₂Se₃ by over half."], "caution": "Some of these results are doubtful; see the notes after them.", "values": {"sites": {"Zr": {"Vzz_1e21_V_per_m2": -5.95, "asymmetry": 0.25, "isotope": "91Zr", "quadrupole_coupling_size_MHz": 25.3, "highest_NQR_line_MHz": 7.51}, "Nb": {"Vzz_1e21_V_per_m2": -6.72, "asymmetry": 0.33, "Vzz_axis": "along c", "isotope": "93Nb", "quadrupole_coupling_size_MHz": 52.0, "highest_NQR_line_MHz": 8.59}, "Te1": {"Vzz_1e21_V_per_m2": -7.79, "asymmetry": 0.73}, "Te2": {"Vzz_1e21_V_per_m2": -6.38, "asymmetry": 0.88}}}, "structure": {"cell": {"a": 6.639, "b": 3.825, "c": 6.776, "beta": 89.92}, "sites": [["Zr", "1a", 0, 0, 0], ["Nb", "1e", 0.5, 0.5, 0], ["Te", "2m", 0.3402, 0, 0.7367], ["Te", "2n", 0.1733, 0.5, 0.2682]], "relaxed_in": "r²SCAN+rVV10", "starting_structure": "a calculated one from the Alexandria database"}, "ground_state": {"method": "r²SCAN+rVV10", "program": "dft", "energy_above_hull_meV_per_atom": 45, "magnetic_order": "ferromagnetic", "kind_of_order_is_decided_in_this_method": false}, "notes_on_the_results": {"notes": ["The run for the nuclei lost most of the crystal's weak moments, so its values aren't those of the magnetic state.", "By Löwdin's projections, Nb's d orbitals hold 4.23 electrons, and dxy + dx²−y² − (dxz + dyz)/2 − dz² is −0.13, with z along the axis of Vzz. These counts move charge from anions to cations, so they compare only between sites with like neighbours, and to about 0.03 electron. A positive imbalance makes Vzz more positive, but uneven p orbitals, which aren't counted, often outweigh it.", "At Zr, Te1 and Te2, a coarser mesh of k-points may change the gradient by up to a quarter, or by 0.04 × 10²¹ V/m² where it is small.", "Where the asymmetry is near 1, Vzz's sign and axis say little.", "The remaining notes are on the crystal's structure and ground state.", "The magnetic order is undecided, since the lowest states are too close to rank with confidence. DFT often gives a metal weak moments that the real one lacks, so this one's may not be real."]}, "run_times": {"this_property": ["r²SCAN+rVV10 single point with electric field gradients, 2 runs (6 atoms, spin-polarised): 95 s (1,078 k-points) and 3.5 min (2,268 k-points) on 16 vCPUs (AMD EPYC).", "r²SCAN+rVV10 single point (6 atoms, 512 k-points, spin-polarised): 48 s on 16 vCPUs (AMD EPYC).", "Together these used 93 vCPU-minutes."]}}